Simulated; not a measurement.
{"formula": "C9H16N2O4S", "space_group": "P2_1", "property": "band gap under pressure", "method": {"name": "r²SCAN+rVV10, from cells of slightly less and more volume with the shape and atoms relaxed, at 0 K", "program": "dft", "known_error": "In our tests of r²SCAN on nine mostly stiff crystals without moments, the gap's dE/d ln V was on average 1.0 eV from the measured one and its dE/dP 7 meV per GPa, though a soft crystal's error per GPa can be many times that."}, "notes": ["Its molecules, chains or layers are only weakly bound to one another, so the modulus, and any slope per GPa, is rough.", "The remaining notes are on the crystal's structure and ground state.", "In a crystal of molecules, the gap in r²SCAN+rVV10 was typically 35 to 45% narrower than by G₀W₀ in our tests."], "caution": "Some of these results are doubtful; see the notes after them.", "values": {"gap_slope_with_pressure_meV_per_GPa": -13.3, "gap_slope_with_log_volume_eV": 0.29, "least_direct_gap_slope_with_log_volume_eV": 0.2, "hydrostatic_bulk_modulus_GPa": 22.0}, "structure": {"cell": {"a": 5.327, "b": 9.46, "c": 10.517, "beta": 91.77}, "sites": [["C", "2a", 0.0003, 0, 0.2596], ["C", "2a", 0.1923, 0.9409, 0.5362], ["C", "2a", 0.2582, 0.1923, 0.8679], ["C", "2a", 0.2684, 0.9569, 0.2964], ["C", "2a", 0.3013, 0.0675, 0.7799], ["C", "2a", 0.3319, 0.1653, 0.443], ["C", "2a", 0.3528, 0.16, 0.0036], ["C", "2a", 0.3468, 0.0041, 0.4303], ["C", "2a", 0.3599, 0.6587, 0.9866], ["H", "2a", 0.0342, 0.612, 0.7215], ["H", "2a", 0.0096, 0.8998, 0.5041], ["H", "2a", 0.0412, 0.4824, 0.8413], ["H", "2a", 0.0567, 0.2128, 0.8712], ["H", "2a", 0.0516, 0.2642, 0.0837], ["H", "2a", 0.1351, 0.4389, 0.6873], ["H", "2a", 0.2333, 0.9687, 0.8208], ["H", "2a", 0.2797, 0.0572, 0.0316], ["H", "2a", 0.2896, 0.8423, 0.2895], ["H", "2a", 0.3029, 0.3698, 0.0646], ["H", "2a", 0.3129, 0.2515, 0.1828], ["H", "2a", 0.2931, 0.8613, 0.5927], ["H", "2a", 0.3506, 0.2872, 0.8329], ["H", "2a", 0.402, 0.004, 0.2316], ["H", "2a", 0.4555, 0.4771, 0.5505], ["H", "2a", 0.4972, 0.0544, 0.7544], ["O", "2a", 0.1364, 0.6064, 0.341], ["O", "2a", 0.2561, 0.7676, 0.9402], ["O", "2a", 0.252, 0.5517, 0.0286], ["O", "2a", 0.3956, 0.245, 0.357], ["N", "2a", 0.2487, 0.2137, 0.5564], ["N", "2a", 0.2503, 0.2681, 0.0902], ["S", "2a", 0.1281, 0.0892, 0.6344]], "relaxed_in": "r²SCAN+rVV10", "starting_structure": "a measured one from the Crystallography Open Database"}, "ground_state": {"method": "r²SCAN+rVV10", "program": "dft", "energy_above_hull_meV_per_atom": 172, "band_gap_eV": 4.97, "magnetic_order": "none"}, "notes_on_the_results": {"notes": ["With 2% less and more volume (steps of 0.02 in ln V), and the shape and atoms relaxed, the pressure changes by +0.46 and −0.42 GPa, which is a bulk modulus of 22.0 GPa. Each 1% of volume changes a by 0.29%, b by 0.52% and c by 0.20%, and the angles too.", "The r²SCAN+rVV10 gap changes by −6 meV when squeezed and by +5 meV when stretched, so dE/d ln V is 0.29 eV and dE/dP is −13.3 meV per GPa.", "The least direct gap changes by −5 meV when squeezed and by +3 meV when stretched, so its dE/d ln V is 0.20 eV and its dE/dP is −9.1 meV per GPa.", "Its elastic constants didn't settle whether the structure is mechanically stable, and these results are for it with its symmetry kept.", "A slope of under 1 eV in the volume is within the method's error, so even its sign is unsure."]}, "run_times": {"this_property": ["r²SCAN+rVV10 relaxation in a fixed cell, 9 runs (64 atoms, 72 k-points): from 40 s (2 steps) to 3.1 min (9 steps) on 16 vCPUs (Intel Xeon), summing to 18 min.", "r²SCAN+rVV10 single point with band energies, 3 runs (64 atoms, 20 k-points, bands at 76 k-points): 43 to 52 s each on 16 vCPUs (Intel Xeon), summing to 2.4 min.", "Together these used 5.4 vCPU-hours."]}}